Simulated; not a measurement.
{"formula": "LaNbO4", "space_group": "C2/c", "property": "electronic permittivity and Born charges", "method": {"name": "HSE06 perturbation theory, with the ions held, on the structure from r²SCAN", "program": "dft", "known_error": "In our tests of HSE06 on 19 crystals without moments, the electronic permittivity was typically 2% from the measured one, and at worst 35% too low."}, "notes": ["The indices and the reflectance, at normal incidence, hold well below the gap and above the vibrations, and the polarisability is by Clausius and Mossotti's relation. A single permittivity is a mean over directions, and the single index and the reflectance follow from the mean electronic permittivity. The principal indices are listed lowest first, and the birefringence is their spread.", "Tensors have x along a and y in the plane of a and b, and a Born tensor is that of the atom at its site's listed position, with a row for each direction of the field. An element's sites are numbered in the structure's order.", "The structure's stability wasn't tested in HSE06.", "The remaining notes are on the crystal's structure and ground state.", "In a wide-gap oxide of Ti, V, Nb, Ta, Mo or W, the gap in r²SCAN is typically 0 to 15% below the measured edge of absorption, by our tests."], "values": {"electronic_permittivity": 4.16, "refractive_index": 2.04, "principal_refractive_indices": [2.003, 2.028, 2.087], "birefringence": 0.084, "reflectance_below_the_gap": 0.117, "electronic_polarisability_Å3_per_formula_unit": 10.3, "electronic_permittivity_tensor": [[4.27, 0, -0.12], [0, 4.01, 0], [-0.12, 0, 4.2]], "born_charges_e": [{"site": "La", "mean": 4.51, "tensor": [[4.73, 0, 0], [0, 4.27, 0], [0.43, 0, 4.54]]}, {"site": "Nb", "mean": 5.34, "tensor": [[5.53, 0, -0.43], [0, 5.07, 0], [-0.92, 0, 5.43]]}, {"site": "O1", "mean": -2.45, "tensor": [[-3.39, 1.06, 0.39], [0.98, -2.51, -0.61], [0.43, -0.55, -1.45]]}, {"site": "O2", "mean": -2.48, "tensor": [[-1.74, -0.09, -0.17], [-0.19, -2.16, -0.73], [-0.19, -0.74, -3.54]]}]}, "measured": ["Measured: refractive index 2.2 (at 589 nm, greatest principal value).", "Measured: refractive index 2.094 (fergusonite, single crystal, middle principal value).", "Measured: refractive index 2.077 (fergusonite, single crystal, least principal value)."], "structure": {"cell": {"a": 7.4, "b": 11.562, "c": 5.24, "beta": 131.51}, "sites": [["La", "4e", 0, 0.1287, 0.25], ["Nb", "4e", 0, 0.6069, 0.25], ["O", "8f", 0.1496, 0.2949, 0.6601], ["O", "8f", 0.2385, 0.4665, 0.1791]], "relaxed_in": "r²SCAN", "starting_structure": "a measured one from the Crystallography Open Database"}, "ground_state": {"method": "r²SCAN", "program": "dft", "energy_above_hull_meV_per_atom": 0, "magnetic_order": "none"}, "run_times": {"this_property": ["HSE06 single point (12 atoms, 16 k-points): 32 s on 16 vCPUs (AMD EPYC).", "HSE06 DFPT permittivity and Born charges with their ground state, 2 runs (12 atoms): 3.9 min (16 k-points) and 7.3 min (60 k-points) on 16 vCPUs (AMD EPYC).", "Together these used 3.1 vCPU-hours."]}}